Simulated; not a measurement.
{"formula": "RbMnO2", "space_group": "P-1", "property": "refractive index and optical absorption", "method": {"name": "r²SCAN+U by independent particles, moved to HSE06's gap, without excitons, local fields, phonons or spin–orbit coupling", "program": "dft", "known_error": "We have no test on magnets, and in our tests on 54 other crystals with direct gaps over 1.2 eV, it missed the refractive index measured below the gap by 3% on average."}, "notes": ["In a magnet one shift for all transitions is crude, and those within an ion's own shell, which colour many such crystals, are missing.", "The onsets share the error of HSE06's gap. In our tests on 44 magnetic insulators of 3d metals, HSE06 missed the measured gap, mostly an edge of absorption, by 0.7 eV on average, and was usually too wide.", "The remaining notes are on the crystal's structure and ground state.", "In our tests on oxides, the gap in r²SCAN with a U missed measured ones by 0.5 eV on average, and was about as often too wide as too narrow.", "r²SCAN+U can choose the wrong magnetic order, or give one to a crystal that really has none."], "structure": {"cell": {"a": 6.564, "b": 7.725, "c": 8.498, "alpha": 77.54, "beta": 88.49, "gamma": 78.83}, "sites": [["Rb", "2i", 0.0191, 0.457, 0.2673], ["Rb", "2i", 0.1535, 0.1113, 0.6185], ["Rb", "2i", 0.1724, 0.1291, 0.0288], ["Mn", "2i", 0.4016, 0.6729, 0.0487], ["Mn", "2i", 0.404, 0.6764, 0.3816], ["Mn", "2i", 0.4156, 0.6777, 0.7144], ["O", "2i", 0.2128, 0.763, 0.2007], ["O", "2i", 0.2277, 0.7686, 0.5365], ["O", "2i", 0.2284, 0.7772, 0.8626], ["O", "2i", 0.3888, 0.3807, 0.4464], ["O", "2i", 0.3897, 0.382, 0.1075], ["O", "2i", 0.3968, 0.3734, 0.7794]], "relaxed_in": "r²SCAN+U (U = 1.7 eV on Mn)", "starting_structure": "a calculated one from the Materials Project"}, "values": {"refractive_index_at_long_wavelengths": 1.85, "electronic_permittivity": 3.42, "refractive_index_at_589_nm": 1.9, "refractive_index_at_589_nm_by_polarisation": {"at 26° from b": 1.74, "at 34° from a": 1.91, "at 3° from c": 2.05}, "birefringence_at_long_wavelengths": 0.274, "birefringence_at_589_nm": 0.315, "abbe_number": 22, "onset_of_direct_absorption_at_1_per_μm_eV": 3.92, "onset_above_band_gap_eV": 0.16, "onset_of_direct_absorption_at_10_per_μm_eV": 4.39, "direct_absorption_at_589_nm_per_μm": 0, "efficiency_of_an_ideal_solar_cell_0.5_μm_thick_by_direct_absorption_percent": 0.1}, "ground_state": {"method": "r²SCAN+U", "program": "dft", "energy_above_hull_meV_per_atom": 0, "magnetic_order": "antiferromagnetic"}, "notes_on_the_results": {"notes": ["Every transition is moved up by 1.03 eV, which makes the least direct gap 3.80 eV, as in HSE06. The band gap in HSE06 is 3.76 eV, and without phonons nothing is absorbed between the two.", "The transition across r²SCAN+U's least direct gap is forbidden or nearly so: its Kane energy 2|p|²/m is under 0.01 eV. The first transition at that point whose mean Kane energy is 1 eV or more lies 1.25 eV higher.", "Some polarisation reaches 1 per μm at 3.87 eV, and at 4.31 eV all of them do, a spread of 0.44 eV. The first polarisation lies at 34° from b and the last at 9° from a, 86° apart.", "Up to 11 eV, the mean ε₂, smoothed, has peaks of 3.2 at 5.3 eV, 3.3 at 6.4 eV, 3.8 at 7.4 eV and 2.1 at 9.4 eV."]}, "run_times": {"this_property": ["HSE06 single point with band energies (48 atoms, 12 k-points, bands at 9 k-points, spin-polarised): 2.5 min on 32 vCPUs (AMD EPYC).", "r²SCAN+U single point with independent-particle optics, 2 runs (48 atoms, 48 k-points, spin-polarised): 2.2 min (1 k-point for the optics, 141 empty bands) and 2.2 h (225 empty bands) on 16 vCPUs (AMD EPYC).", "Together these used 37 vCPU-hours."]}}